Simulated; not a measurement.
{"formula": "Ba2LaNbO6", "space_group": "C2/m", "property": "lattice thermal conductivity", "of": {"temperature_K": 300}, "method": {"name": "harmonic phonons by finite displacements in r²SCAN", "program": "Our DFT code for the forces and phonopy 4.13 for the interpolation, with our own scripts for the force constants and sums", "known_error": "In our tests of r²SCAN, 11 of 136 crystals with a measured structure had an imaginary mode, and in 7 crystals whose lowest mode was at 20i to 73i cm⁻¹, VASP's lay within 9 cm⁻¹ of it."}, "notes": ["Wavevectors q are in the reciprocal axes of the conventional cell.", "The remaining notes are on the crystal's structure and ground state.", "In a wide-gap oxide of Ti, V, Nb, Ta, Mo or W, the gap in r²SCAN is typically 0 to 15% below the measured edge of absorption, by our tests."], "structure": {"cell": {"a": 10.529, "b": 6.092, "c": 6.171, "beta": 125.13}, "sites": [["Ba", "4i", 0.2478, 0, 0.7407], ["La", "2a", 0, 0, 0], ["Nb", "2d", 0, 0.5, 0.5], ["O", "4i", 0.2738, 0, 0.2012], ["O", "8j", 0.0402, 0.2687, 0.3152]], "relaxed_in": "r²SCAN", "starting_structure": "a measured one from the Crystallography Open Database"}, "values": {"conductivity_W_per_m_K": null}, "ground_state": {"method": "r²SCAN", "program": "our DFT code", "energy_above_hull_meV_per_atom": 0, "magnetic_order": "none"}, "notes_on_the_results": {"notes": ["No conductivity was calculated, since the Boltzmann equation needs every phonon to be real.", "There are imaginary modes at 1 of the 6 wavevectors that were calculated. The lowest calculated mode is 15i cm⁻¹ at the zone-boundary point q = (1, 0, 0). It has 56% of its kinetic energy on Ba and 44% on O. O moves furthest. So the crystal would probably distort at 0 K, unless zero-point motion prevents it. Heat can make such a structure stable, which harmonic phonons can't show. The interpolation between the waves goes down to 31i cm⁻¹, which may be its own error."]}, "run_times": {"this_property": ["Our DFT code, r²SCAN single point, 85 runs: from 9 s (10 atoms, 4×4×4 k-mesh) to 43 s (20 atoms, 32 k-points) on 4 vCPUs (AMD EPYC), summing to 32 min.", "Our DFT code, r²SCAN DFPT permittivity and Born charges with their ground state (10 atoms, 60 k-points, further k-points of its own for the field's response): 10 s on 16 vCPUs (AMD EPYC).", "phonopy, phonon spectrum and thermal properties from given force constants (10 atoms): 6 s on 4 vCPUs (AMD EPYC).", "phonopy, phonon density of states from given force constants (10 atoms): 4 s on 4 vCPUs (AMD EPYC).", "Together these used 2.2 vCPU-hours."]}}